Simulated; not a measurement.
{"formula": "Ag3MnBr7", "space_group": "Cm", "property": "relaxed structure and formation energy", "method": {"name": "r²SCAN+U+rVV10 (U = 1.7 eV on Mn)", "program": "dft", "known_error": "On oxides and halides with a U in our tests, it missed measured formation enthalpies by 0.03 eV per atom and volumes by 2% on average. Its competing phases and elements may have used any of our builds. Put on one zero, their energies agreed within 0.13 meV per atom in nine of ten, but about one magnetic run in fifty ended in another state."}, "notes": ["A learned potential took the relaxation's first steps, and DFT finished it. No distortion of lower symmetry was looked for, except any that an order of spins or orbitals brings, so the crystal may be unstable against one.", "The hull is built from a list of measured and predicted phases of these elements, in the same method. Most of those were relaxed by a learned potential and then loosely by DFT, which in a few left the potential's cell as it was.", "The energies of the metals with a U, and of O₂, F₂ and Cl₂, each have a shift that is fitted to measured formation enthalpies.", "The states at the Fermi level are averaged over about 0.1 eV.", "A label such as Ag1 counts that element's sites, in the structure's order.", "The formation energy is relative to fcc Ag, Mn's fitted energy and solid Br₂.", "Our list of phases has no other structure of this formula, so none was compared.", "r²SCAN+U+rVV10 can choose the wrong magnetic order, or give one to a crystal that really has none."], "caution": "Some of these results are doubtful; see the notes after them.", "structure": {"cell": {"a": 12.907, "b": 7.663, "c": 7.722, "beta": 121.89}, "sites": [["Ag", "2a", 0, 0, 0], ["Ag", "4b", -0.092, 0.2951, 0.4337], ["Mn", "2a", 0.5161, 0, -0.0482], ["Br", "2a", -0.0146, 0, 0.3553], ["Br", "2a", 0.395, 0, 0.1349], ["Br", "2a", 0.5978, 0, 0.7033], ["Br", "4b", -0.1388, 0.2437, 0.7338], ["Br", "4b", 0.1662, 0.2515, 0.1825]], "relaxed_in": "r²SCAN+U+rVV10 (U = 1.7 eV on Mn)", "before_relaxation": {"source": "a calculated one from the Alexandria database", "space_group": "Cm", "cell": {"a": 12.661, "b": 8.372, "c": 7.326, "beta": 117.27}, "sites": [["Ag", "2a", 0, 0, 0], ["Ag", "4b", 0.0296, 0.25, 0.4594], ["Mn", "2a", 0.6593, 0, 0.039], ["Br", "2a", 0.1382, 0, 0.4056], ["Br", "2a", 0.5298, 0, 0.2229], ["Br", "2a", 0.7558, 0, 0.8153], ["Br", "4b", 0.0125, 0.2865, 0.8095], ["Br", "4b", 0.2839, 0.2924, 0.2538]]}}, "values": {"formation_energy_eV_per_atom": -0.509, "energy_above_hull_meV_per_atom": 88, "band_gap_eV": 0.0, "states_at_fermi_level_per_eV_per_atom": 0.54, "unenhanced_sommerfeld_coefficient_mJ_per_K2_per_mol_of_atoms": 1.27, "density_g_per_cm3": 4.8, "volume_Å3_per_atom": 29.48, "magnetic_order": "ferromagnetic", "kind_of_order_is_decided_in_this_method": true, "net_moment_μB_per_formula_unit": 3.33, "dimensions_of_bonding": 3, "is_polar": true, "nearest_neighbours_Å": {"Mn–Br": 2.6, "Ag–Br": 2.65}, "neighbours": {"Ag1": "5 Br (2 at 2.65, 2 at 2.67 and 1 at 2.85 Å) [distorted AgBr₅ square pyramid]", "Ag2": "5 Br at 2.67 to 2.72 Å and 1 Ag at 3.14 Å [AgBr₅ square pyramid]", "Mn": "6 Br (1 at 2.60, 3 at 2.63 and 2 at 2.67 Å) [MnBr₆ octahedron, angles 83 to 95°]", "Br1": "3 Ag (2 at 2.67 and 1 at 2.85 Å)", "Br2, Br3 and Br5": "1 Mn at 2.60 to 2.63 Å and 2 Ag at 2.67 to 2.72 Å", "Br4": "2 Ag at 2.65 and 2.71 Å and 1 Mn at 2.67 Å"}, "shortest_distances_of_other_pairs_Å": {"Ag–Mn": 3.81}, "lowest_mixture_of_other_formulas": [{"formula": "Ag3Br4", "space_group": "C2/m", "share_of_atoms": 0.636, "formation_energy_eV_per_atom": -0.397, "structure_is_by_analogy": true}, {"formula": "MnBr2", "space_group": "P-3m1", "share_of_atoms": 0.273, "formation_energy_eV_per_atom": -1.259, "structure_is_from": "the Materials Project"}, {"formula": "Br2", "share_of_atoms": 0.091}], "energy_above_that_mixture_meV_per_atom": 88}, "notes_on_the_results": {"notes": ["The crystal's relaxation moved far from the starting structure.", "Through its 5 Br, Ag1 shares edges with 2 Mn, and corners with 6 Ag (Ag–Br–Ag 114 to 126°). Through its 5 Br, Ag2 shares edges with 1 Ag and 1 Mn, and corners with 4 Ag (Ag–Br–Ag 114 to 126°) and 2 Mn. Through its 6 Br, Mn shares edges with 4 Ag, and corners with 4 Ag.", "Occupations of the d shells' natural orbitals, out of 1 for each spin, with U = 1.7 eV on Mn: Mn, majority 1.00 × 3, 0.98, 0.95 and minority 0.12, 0.11, 0.03 × 2, 0.02.", "The electrons with a U may settle in several states, and this is the lowest that a search found in this cell.", "The crystal comes out as a metal with its U, which suits insulators: a U favours moments, and an order of charges or orbitals that would open a gap can be missed."]}, "run_times": {"relaxation_and_ground_state": ["The learned potential PET-OMat, first guess at the structure, which DFT may not use (11 atoms): 11 s on 4 vCPUs (AMD EPYC).", "r²SCAN+U+rVV10 single point, 8 runs (11 atoms, spin-polarised): from 13 s (16 k-points, light settings) to 65 s (30 k-points) on 4 vCPUs (Intel Xeon), summing to 4.8 min.", "r²SCAN+U+rVV10 single point, 31 runs (spin-polarised): from 6 s (11 atoms, 60 k-points, light settings) to 2.5 min (22 atoms, 160 k-points) on 16 vCPUs, summing to 11 min.", "r²SCAN+U+rVV10 search for the lowest filling of the orbitals, 2 runs (11 atoms, spin-polarised, light settings): 25 s (2×2×2 k-mesh) and 26 s (9 k-points) on 4 vCPUs (Intel Xeon).", "r²SCAN+U+rVV10 relaxation, 4 runs (spin-polarised): from 30 s (11 atoms, 5×5×5 k-mesh, 2 steps) to 2.9 min (11 atoms, 5×5×5 k-mesh, 16 steps) on 16 vCPUs, summing to 5.7 min.", "r²SCAN+U+rVV10 single point with band energies, 3 runs (11 atoms, 294 k-points, spin-polarised): from 20 s (bands at 17 k-points) to 88 s (bands at 220 k-points) on 16 vCPUs, summing to 3.0 min.", "Together these used 5.6 vCPU-hours."]}}